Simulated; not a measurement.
{"formula": "BiScUO6", "space_group": "P-31c", "property": "effective masses", "method": {"name": "r²SCAN without spin–orbit coupling or phonons, as the bare bands' conductivity masses, averaged over each edge's carriers at 300 K", "program": "The DFT code and BoltzTraP2 26.3.1"}, "notes": ["A carrier's mass is the harmonic mean over directions.", "The distance to the next band is the least at one k-point, among the states within 0.1 eV of the edge.", "A density-of-states mass gives the effective density of states at 300 K, and can lie under the conductivity mass where a band isn't parabolic.", "Values are capped at 50 mₑ. A heavier mass is only rough, and the interpolation's noise can make it far too light.", "In reality an actinide's 5f bands are much changed by spin–orbit coupling and by correlation, which are left out, so the figures for any edge that is made of them are only a rough guide.", "The remaining notes are on the crystal's structure and ground state.", "Where empty 5f levels set the gap, that in r²SCAN can be far narrower than a hybrid functional's, and we haven't tested it against measurement.", "With spin–orbit coupling a gap in r²SCAN is usually too narrow, so it needn't be nearer the real one than the gap without."], "caution": "Some of these results are doubtful; see the notes after them.", "structure": {"cell": {"a": 5.587, "c": 9.634}, "sites": [["Bi", "2b", 0, 0, 0], ["Sc", "2c", "1/3", "2/3", 0.25], ["U", "2d", "2/3", "1/3", 0.25], ["O", "12i", 0.0039, 0.3583, 0.6384]], "relaxed_in": "r²SCAN", "starting_structure": "a calculated one from the Alexandria database"}, "values": {"electron_mass_mₑ": "over 50", "electron_masses_by_direction_mₑ": {"in the ab plane": "over 50", "along c": "over 50"}, "electron_density_of_states_mass_mₑ": 24, "effective_density_of_conduction_states_at_300_K_per_cm3": 3e+21, "conduction_bottom_at": "Γ", "distance_to_the_next_conduction_band_eV": 0.0, "hole_mass_mₑ": 1.3, "hole_masses_by_direction_mₑ": {"in the ab plane": 2.5, "along c": 0.64}, "hole_density_of_states_mass_mₑ": 1.5, "effective_density_of_valence_states_at_300_K_per_cm3": 4.5e+19, "valence_top_at": "Γ", "distance_to_the_next_valence_band_eV": 0.67}, "ground_state": {"method": "r²SCAN", "program": "dft", "energy_above_hull_meV_per_atom": 57, "magnetic_order": "none"}, "notes_on_the_results": {"notes": ["Electrons, whose edge lies at Γ: 57 mₑ in the ab plane and 110 along c, with a harmonic mean of 68. Their density-of-states mass, with all bands and valleys, is 24.3 mₑ. At the edge's own wavevector, the next band lies 0.05 eV higher. Among the states within 0.1 eV of the edge, that vertical distance falls to zero."], "on_the_method": {"known_error": "We have no test on bands as narrow as its electrons', whose masses depend strongly on the functional, and whose real carriers often hop as small polarons."}}, "run_times": {"this_property": ["r²SCAN single point with band energies (18 atoms, 48 k-points, bands at 40 k-points): 23 s on 4 vCPUs (Intel Xeon).", "r²SCAN single point with band energies, 4 runs (18 atoms, 48 k-points): from 5 s (bands at 57 k-points) to 25 s (bands at 320 k-points) on 16 vCPUs, summing to 72 s.", "BoltzTraP2, band interpolation and Boltzmann transport (18 atoms, 5 bands, 221 irreducible k-points): 6 s on 4 vCPUs (AMD EPYC).", "Together these used 21 vCPU-minutes."]}}